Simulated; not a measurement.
{"property": "capture of carriers at a defect's level", "host": "hexagonal La₂O₃", "formula": "La2O3", "space_group": "P-3m1", "defect": "Cr on a site of La", "symbol": "Cr_La", "level": "(-1/-2)", "method": "Every value is calculated by DFT, and not measured, in our plane-wave PAW DFT code. Each is under its method's name: the screened hybrid HSE06; DD-r²SCAN, which is r²SCAN with a share of 1/ε∞ = 0.225 of unscreened exact exchange; the middle-range hybrid HISS; or plain r²SCAN, whose gap is too narrow. The cell has 120 sites, on r²SCAN's lattice, with one mean-value k-point and smooth cutoffs centred on 510 eV (HSE06 and HISS) and 540 eV (DD-r²SCAN and r²SCAN). Each charge's start came from a search of many sites, shapes and spins in r²SCAN and HSE06. HSE06 relaxed those starts. To find two states that a downhill path joins, one charge's structure is then given the other charge and relaxed. Each method relaxed both states at those spins, and followed each along the line through the minima, with closed shells kept unpolarised. Lower electronic states were searched for at both minima's structures, and not at the other points. The points take a looser SCF tolerance than the default, which moved a test's energy by under 0.2 meV. Where the carrier leaves its orbital on the defect, the difference of the two curves is extended as a straight line. Levels have Kumagai and Oba's correction (Phys. Rev. B 89, 195205), and count from that method's own band edges. The ions beyond the cell are added, as a second vibration that a point charge displaces, to the relaxation energies, Huang–Rhys factors, light, barriers and cross-sections. Cross-sections follow Alkauskas, Yan and Van de Walle (Phys. Rev. B 90, 075202), on each method's anharmonic curves. All take HSE06's electron–phonon coupling with the bands within 26 meV of the edge, uncorrected for the cell's charge, and a point charge's Sommerfeld factor at HSE06's harmonic mean mass. That analysis is by our own code. There is no spin–orbit coupling, dispersion term, vibrational entropy or narrowing of the gap by vibrations.", "lab_check": {"result": "This kind missed most of the marks that were set before it was compared with measurements. Only its levels passed. The figures are HSE06's, mostly for Si, Ge and GaN, and no gate oxide or silicon nitride was checked.", "levels": "Passed in HSE06 and DD-r²SCAN, and missed in the other two. 55 of 57 were found, and missed by 0.13 eV on average (10% of the gap), and by up to 0.67. DD-r²SCAN's missed by 0.13, HISS's by 0.18 and r²SCAN's by 0.28. Differences within a host missed by 0.14 eV, which is 90% of their mean size, though those over 0.2 eV had the right sign in 93% of pairs. The only three in oxides (Ga₂O₃ and ZnO) were all about 0.4 eV too shallow (34 to 71% of their depth). HSE06's gaps of GaN and AlN are 8% too narrow, and the other hybrids' 5 to 16% too wide. Oxides' gaps may be further off.", "relaxation_energies": "Missed. 20 were too large by 0.17 eV on average (53% of the measured mean), as an offset and not a factor, and the other hybrids' were larger still. In GaN about 0.07 eV of that comes from how the measured ones are defined. Changes within a host were good to 28%, and those over 0.1 eV had the right sign in 96% of pairs. Ten phonon energies were 37% too low, largely as they leave out the ions beyond the cell.", "light": "Missed. All 16 energies were too low, by 0.45 eV on average (17%; DD-r²SCAN's missed by 12% and HISS's by 11%) and by up to 1.3 in ZnO, though changes over 0.2 eV within a host all had the right sign. Ten widths in GaN were within 11% on average, but their order was unreliable.", "cross_sections": "Missed badly. 30 of 44 got a value. The 16 that release under three times their relaxation energy were off by a median factor of 10, and by up to 10⁵. The other 14 were off by a median factor of about 6,000, and by up to 10¹⁰ or more, nearly all too low, as were all 7 at attractive centres.", "barriers": "Missed. The cross-sections' own had a value for only 11, which missed by 0.02 eV on average, or as much as their size. Of the 16 classical barriers on the curves, 8 were under 0.1 eV, and the rest were 0.12 to 2.3 eV. So a high barrier or a small cross-section here doesn't show that the real capture is slow."}, "known_error": "A random sample, of 69 levels of 25 defects, was repeated in HSE06 in a cell about twice as large, at one k-point. In gaps over 2 eV the levels moved by 0.3% of the gap on average, the relaxation energies by 1.5% of their mean and the barriers by 5% of theirs. In narrower gaps those were 1.3%, 7% and 27%, the last mostly in a few cases. Cross-sections typically moved under twofold, but at worst by over 10⁵ (in Ge). By the later, fuller set of those repeats, about one in nine distances between the minima, and one in seven Huang–Rhys factors, moved by 10% or more. Searching 26 crossings in all coordinates changed their barriers by about 20% of their mean, and lowered 5 by over 0.1 eV. In a small cell, VASP's HSE06 repeated 172 sums of the two relaxation energies to 0.3% of their mean in the wider gaps, and to 0.5% in the narrower. In one more it ended in another electronic state, and was 55% higher. A barrier that rests on an extended curve is rough. Searching 47 defects again, with three times the random moves, found a state that was over 0.1 eV lower at 5 of their 154 stable charges (3%), all in oxides.", "definitions": "Q is the mass-weighted distance along the straight line from the higher charge's minimum (x = 0) to the lower's (x = 1). A charge's relaxation energy is its energy at the other's structure above its own minimum. Its phonon energy is from the cell's curvature along Q about that minimum, and its Huang–Rhys factor counts the phonons in its relaxation. A barrier on the curves is the least classical energy at which the two states meet, with the carrier at its band's edge. Tunnelling or a crossing off the line can make a real activation energy far lower, and a repulsive centre's field adds to it. Marcus's is (released − λ)²/4λ, for the mean relaxation energy λ, where the two are within twofold. A capture is inverted if it releases more than the final charge's relaxation energy. Light's energies are vertical ones, between the level and that band's edge. They're given where they lie in the gap and both charges keep the carrier on the defect, and don't show that it glows. A width is at half height, for a Gaussian. It takes one vibration along the line for all those in the cell, and so is narrower than they would give wherever soft and stiff ones both take part. A cross-section is for direct capture by many phonons alone, into one final structure, and is the coefficient over √(3kT/m), with the density-of-states mass. It leaves out capture through excited or hydrogen-like states, other vibrations, Auger capture and light, so a real one can be far larger. The carrier is taken to be in its band, though many oxides trap holes by themselves. A host's atom between the sites, with an empty site beside it, has sometimes just swung aside by about 1 Å, with its bonds whole. A small v is a vacancy.", "notes_with_values_in_HSE06_unless_they_name_another_method": ["In this host HSE06 traps a hole with no defect, about 0.29 eV from its band's edge. So a defect binds one only by as much as its level is deeper than that.", "Some of these results are doubtful; see the notes after them."], "band_gap_eV": {"HSE06": 5.24, "DD-r²SCAN": 6.03, "HISS": 5.89, "r²SCAN": 4.23}, "level_above_valence_band_eV": {"HSE06": 5.07, "DD-r²SCAN": 5.6, "HISS": 5.75, "r²SCAN": 4.3}, "distance_between_the_minima_u½Å": {"HSE06": 2.83, "DD-r²SCAN": 2.78, "HISS": 2.79, "r²SCAN": 2.42}, "longest_move_of_an_atom_Å": {"HSE06": 0.1, "DD-r²SCAN": 0.1, "HISS": 0.1, "r²SCAN": 0.09}, "part_of_each_relaxation_energy_from_ions_beyond_the_cell_eV": 0.31, "states": [{"charge": -1, "net_spin_μB": 4, "structure_in_HSE06": "One Cr lies 0.96 Å from a 7-fold site of La, with 4 O at 2.00 to 2.11 Å.", "relaxation_energy_eV": {"HSE06": 1.03, "DD-r²SCAN": 1.07, "HISS": 1.09, "r²SCAN": 0.88}, "phonon_energy_meV": {"HSE06": 27, "DD-r²SCAN": 29, "HISS": 29, "r²SCAN": 28}, "Huang_Rhys_factor": {"HSE06": 31.0, "DD-r²SCAN": 31.0, "HISS": 32.0, "r²SCAN": 25.0}}, {"charge": -2, "net_spin_μB": 5, "structure_in_HSE06": "One Cr lies 0.97 Å from a 7-fold site of La, with 4 O at 1.99 to 2.10 Å.", "relaxation_is_a_rough_one_from_an_extended_curve_in": "HSE06, DD-r²SCAN, HISS and r²SCAN", "relaxation_energy_eV": {"HSE06": 0.87, "DD-r²SCAN": 0.95, "HISS": 0.93, "r²SCAN": 0.65}, "phonon_energy_meV": {"HSE06": 25, "DD-r²SCAN": 27, "HISS": 27, "r²SCAN": 24}, "Huang_Rhys_factor": {"HSE06": 27.0, "DD-r²SCAN": 28.0, "HISS": 28.0, "r²SCAN": 19.0}}], "electron_capture": {"reaction": "Cr_La(-1) + e⁻ → Cr_La(-2)", "centre": "repulsive", "energy_released_eV": {"HSE06": 0.16, "DD-r²SCAN": 0.43, "HISS": 0.14, "r²SCAN": -0.07}, "barrier_rests_on_an_extended_curve_in": "HSE06, DD-r²SCAN, HISS and r²SCAN", "barrier_on_the_curves_eV": {"DD-r²SCAN": 0.07}, "Marcus's_barrier_eV": {"HSE06": 0.16, "DD-r²SCAN": 0.08, "HISS": 0.19, "r²SCAN": 0.23}, "absorbed_light_that_frees_the_carrier_eV": {"HSE06": 1.19, "DD-r²SCAN": 1.5, "HISS": 1.23, "r²SCAN": 0.81}, "direct_multiphonon_cross_section_at_300_K_cm²": {"HSE06": 7.8e-18, "DD-r²SCAN": 1.9e-16, "HISS": 2.6e-18, "r²SCAN": 4.3e-19}, "its_range_among_the_hybrids_in_decades": 1.9, "in_HSE06": {"coupling_eV_per_u½Å": 0.057, "coupling_taken_at": "Cr_La(-2)", "Sommerfeld_factor_at_300_K": 0.052, "coefficient_at_300_K_cm³_per_s": 9e-11, "cross_section_cm²": {"150 K": 1.4e-19, "450 K": 4.6e-17}, "its_activation_energy_near_300_K_eV": 0.13}}, "hole_capture": {"reaction": "Cr_La(-2) + h⁺ → Cr_La(-1)", "centre": "attractive", "energy_released_eV": {"HSE06": 5.07, "DD-r²SCAN": 5.6, "HISS": 5.75, "r²SCAN": 4.3}, "barrier_rests_on_an_extended_curve_in": "r²SCAN", "barrier_on_the_curves_eV": {"HSE06": "over 2.5", "DD-r²SCAN": "over 2.5", "HISS": "over 2.5", "r²SCAN": "over 2.5"}, "Marcus's_barrier_eV": {"HSE06": "over 2.5", "DD-r²SCAN": "over 2.5", "HISS": "over 2.5", "r²SCAN": "over 2.5"}, "emitted_light_eV": {"HSE06": 4.05, "DD-r²SCAN": 4.53, "HISS": 4.67, "r²SCAN": 3.42}, "its_width_at_0_K_eV": {"HSE06": 0.47, "DD-r²SCAN": 0.49, "HISS": 0.49, "r²SCAN": 0.46}, "doubts_on_the_cross_section": "In HSE06 the capture releases over three times its relaxation energy, where one vibration gives far too little, and other routes usually take over. The coupling along the line is very weak, as it is where symmetry forbids it, so other vibrations, or a band just past the edge, may carry the capture. An attractive centre often captures much faster through its hydrogen-like states.", "direct_multiphonon_cross_section_at_300_K_cm²": {"HSE06": "under 1e-24", "DD-r²SCAN": "under 1e-24", "HISS": "under 1e-24", "r²SCAN": "under 1e-24"}, "in_HSE06": {"coupling_eV_per_u½Å": 0.0029, "coupling_taken_at": "Cr_La(-2)", "Sommerfeld_factor_at_300_K": 17.0}}, "agreement_between_methods": {"the_level_lies": {"in the gap's upper half": "HSE06, DD-r²SCAN and HISS", "outside the gap": "r²SCAN"}, "the_lower_barrier_on_the_curves_is": {"the electron's": "HSE06, DD-r²SCAN, HISS and r²SCAN"}, "the_electron's_capture_is": {"not inverted": "HSE06, DD-r²SCAN, HISS and r²SCAN"}, "the_hole's_capture_is": {"inverted": "HSE06, DD-r²SCAN, HISS and r²SCAN"}, "range_of_λ_among_the_hybrids_as_percent_of_its_mean": 6}, "atoms_in_HSE06": {"orbital_that_takes_the_carrier": "By Löwdin's projections at x = 0.5 and one k-point, which can make like atoms differ, it has 12% on La5 (mostly d), 12% on La9 (mostly d), 11% on La7 (mostly d), 11% on La2 (mostly d), 11% on La8 (mostly d) and 11% on La6 (mostly d), and 42% on the half of the atoms that is furthest from the defect.", "bonds_and_near_distances_that_change_most_Å_from_-1_to_-2": ["La7–O8 2.768 → 2.885", "O7–La2 2.731 → 2.841", "La8–O10 2.731 → 2.840", "La5–O11 2.781 → 2.890", "La5–O6 2.752 → 2.854", "O14–La9 2.753 → 2.847"], "columns": "atom | place at x = 0, in Å from the defect's middle | move to x = 1, in Å | moments at x = 0 and 1, in μB", "nearest_atoms": ["Cr1 | 0.00 0.00 0.00 | 0.01 0.01 0.01 | 3.58 3.58", "O1 | 1.21 1.57 -0.21 | 0.01 0.00 0.03 | 0.05 0.05", "O2 | -0.75 -1.83 -0.22 | -0.01 0.01 0.01 | 0.05 0.05", "O3 | -0.65 0.38 -1.91 | -0.01 0.01 0.01 | 0.03 0.03", "O4 | 1.12 -0.65 1.67 | -0.01 0.00 0.01 | 0.03 0.03", "La1 | 1.23 -2.98 0.39 | -0.04 -0.01 0.00 | 0.04 0.05", "La2 | 3.20 0.43 0.40 | 0.05 -0.04 -0.04 | 0.04 0.15", "O5 | -2.85 1.62 -0.24 | 0.00 -0.01 -0.01 | 0.01 0.01", "La3 | -0.76 -1.84 -2.70 | 0.01 0.02 0.00 | 0.02 0.03", "La4 | 1.22 1.58 -2.70 | -0.03 0.02 0.00 | 0.02 0.03", "O6 | 1.21 -0.66 -4.21 | -0.04 0.03 -0.02 | 0.00 0.00", "La5 | 3.19 -1.83 -2.69 | 0.05 0.03 0.04 | 0.01 0.13", "O7 | 3.20 2.72 1.89 | 0.01 0.05 0.04 | 0.00 0.00", "O8 | 3.17 2.72 -4.22 | -0.04 0.03 -0.04 | 0.00 0.00", "La6 | 5.17 -3.00 0.39 | 0.00 0.05 -0.04 | 0.00 0.11", "La7 | 5.16 1.55 -2.70 | 0.01 -0.06 0.05 | 0.00 0.12", "O9 | 5.14 -2.99 -2.05 | 0.00 -0.09 -0.03 | 0.00 0.03", "O10 | 7.08 2.68 1.94 | 0.00 0.04 0.04 | 0.00 0.00", "O11 | 3.14 -4.13 -4.24 | -0.01 -0.05 -0.03 | 0.00 0.00", "O12 | 7.13 -1.86 -0.26 | 0.08 -0.05 0.02 | 0.00 0.03", "La8 | 7.13 0.42 0.40 | -0.04 -0.04 -0.04 | 0.00 0.11", "La9 | 7.12 -1.86 -2.69 | -0.05 0.03 0.04 | 0.00 0.12", "O13 | 7.12 0.41 -2.04 | 0.08 0.04 -0.02 | 0.00 0.03", "O14 | 9.10 -0.69 -4.21 | 0.04 0.02 -0.03 | 0.00 0.00"]}, "curves_in_HSE06": {"columns": "x | Q in u½Å | the cell's energy in eV above its own minimum, of Cr_La(-1) | of Cr_La(-2). Brackets mark a point that the curve leaves out, as one charge's electrons are changing their state there or before it, and a dash one that wasn't obtained.", "points": ["-1.89 | -5.37 | 2.601 | –", "-1.39 | -3.94 | 1.401 | –", "-0.91 | -2.58 | 0.601 | –", "-0.44 | -1.25 | 0.140 | (0.453)", "0.00 | 0.00 | 0.000 | (0.324)", "0.25 | 0.71 | 0.045 | (0.265)", "0.50 | 1.42 | 0.180 | 0.139", "0.75 | 2.13 | 0.404 | 0.037", "1.00 | 2.83 | 0.717 | 0.000", "1.49 | 4.22 | 1.586 | 0.158", "1.95 | 5.51 | 2.697 | 0.609", "2.42 | 6.86 | 4.157 | 1.404", "2.92 | 8.28 | 5.997 | 2.602"]}, "host_crystal": {"primitive_cell_Å": ["3.9352 0.0000 0.0000", "-1.9676 3.4080 0.0000", "0.0000 0.0000 6.1270"], "supercell_matrix": [[2, 4, 0], [2, -2, 0], [-1, -2, -2]], "nearest_image_Å": 13.6, "means_over_directions_in_r²SCAN": {"optical_permittivity": 4.45, "static_permittivity": 26.2, "mean_longitudinal_optical_phonon_meV": 64}, "masses_of_one_band_and_valley_in_HSE06": {"electron": {"density_of_states": 1.0, "harmonic_mean": 1.0}, "hole": {"density_of_states": 2.3, "harmonic_mean": 1.9}}}, "notes_on_the_results": {"notes_with_values_in_HSE06_unless_they_name_another_method": ["This Cr_La(-2) lies 0.33 eV above the lowest that was found at that charge, and so is metastable. The level between the two charges' lowest states is at 4.76 eV from the valence band's edge.", "Cr_La(-2) is never the lowest charge (a negative U), by at least 0.02 eV: -1 and -3 are equal at 4.74 eV from the valence band's edge.", "In DD-r²SCAN the curves leave out one or more points at or between the minima, from where the energy or slope breaks from their trend, so barriers beyond that are less sure.", "In r²SCAN the level lies outside the gap, so one of the two charges would give up its carrier to a band.", "The carrier lies on a few of the host's atoms, with much of it far from the defect. So this is probably the host's own polaron, held at most by the defect's charge and strain.", "With no defect, this host traps electrons in HSE06, and this level is little deeper than that, if at all. "]}, "run_times": ["HSE06 relaxation and search for lower electronic states in our DFT code, 4 runs (120 atoms): 31 to 69 s each on one H100.", "HSE06 in our DFT code: both charges' relaxations, the points of both curves, and the searches for lower electronic states (120 atoms): 239 s on one H100.", "HSE06 relaxation of the perfect supercell, and band edges in the primitive cell, in our DFT code (120 atoms): 19 s on one H200.", "HSE06 electron–phonon couplings with the band edges in our DFT code (120 atoms): 134 s on one H100.", "DD-r²SCAN in our DFT code: both charges' relaxations, the points of both curves, and the searches for lower electronic states (120 atoms): 309 s on one H100.", "DD-r²SCAN relaxation of the perfect supercell, and band edges in the primitive cell, in our DFT code (120 atoms): 19 s on one H200.", "HISS in our DFT code: both charges' relaxations, the points of both curves, and the searches for lower electronic states (120 atoms): 271 s on one H100.", "HISS relaxation of the perfect supercell, and band edges in the primitive cell, in our DFT code (120 atoms): 31 s on one H200.", "r²SCAN in our DFT code: both charges' relaxations, the points of both curves, and the searches for lower electronic states (120 atoms): 1,589 s on 32 vCPUs (AMD EPYC 9755).", "r²SCAN relaxation of the perfect supercell, and band edges in the primitive cell, in our DFT code (120 atoms): 18 s on 32 vCPUs (AMD EPYC)."]}